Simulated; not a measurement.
{"formula": "C16H16Br2O4S2", "space_group": "C2/c", "property": "spin–orbit splittings at the band edges", "method": {"name": "r²SCAN with spin–orbit coupling", "program": "dft", "known_error": "In our tests on 11 semiconductors with no atom heavier than tellurium, r²SCAN's split-off energies were typically 5% under the measured ones (in Carrier and Wei, arXiv:cond-mat/0403409), while its gaps are usually too narrow, and its spin splittings have had only one test against measurement (Sakano et al., arXiv:1205.3005)."}, "notes": ["The bands, and so the gap, were made self-consistent with spin–orbit coupling, with no atom moved.", "The crystal has an inversion, which with time reversal keeps every level twofold, so no band's spins are split.", "Coordinates of k are in the reciprocal axes of the conventional cell.", "The remaining notes are on the crystal's structure and ground state.", "In a crystal of molecules, the gap in r²SCAN+rVV10 was typically 35 to 45% narrower than by G₀W₀ in our tests."], "structure": {"cell": {"a": 18.95, "b": 5.696, "c": 16.794, "beta": 112.11}, "sites": [["C", "8f", 0.0389, 0.048, 0.3832], ["C", "8f", 0.0609, 0.1747, 0.9369], ["C", "8f", 0.1368, 0.306, 0.7026], ["C", "8f", 0.1545, 0.127, 0.5779], ["C", "8f", 0.1589, 0.0756, 0.4914], ["C", "8f", 0.1706, 0.09, 0.7218], ["C", "8f", 0.1809, 0.011, 0.1498], ["C", "8f", 0.2366, 0.1245, 0.4886], ["H", "8f", 0.0148, 0.1246, 0.1197], ["H", "8f", 0.0367, 0.0183, 0.3179], ["H", "8f", 0.0397, 0.1738, 0.9892], ["H", "8f", 0.0439, 0.3366, 0.9002], ["H", "8f", 0.1866, 0.007, 0.784], ["H", "8f", 0.2066, 0.1809, 0.1507], ["H", "8f", 0.2231, 0.4995, 0.468], ["H", "8f", 0.2321, 0.0823, 0.4233], ["O", "8f", 0.1006, 0.2071, 0.4263], ["O", "8f", 0.142, 0.1628, 0.9706], ["S", "8f", 0.1172, 0.3861, 0.5978], ["Br", "8f", 0.1132, 0.5039, 0.7782]], "relaxed_in": "r²SCAN+rVV10", "starting_structure": "a measured one from the Crystallography Open Database"}, "values": {"r²SCAN_gap_without_the_coupling_eV": 3.86, "r²SCAN_gap_with_the_coupling_eV": 3.85, "valence_top_at": "near k = (0, 0.29, 0)", "conduction_bottom_at": "near k = (0.83, 0.33, 0.17)", "valence_spin_splitting_meV": 0, "valence_spin_splitting_coefficient_α_eV_Å": 0, "conduction_spin_splitting_meV": 0, "conduction_spin_splitting_coefficient_α_eV_Å": 0}, "ground_state": {"method": "r²SCAN+rVV10", "program": "dft", "energy_above_hull_meV_per_atom": 267, "magnetic_order": "none"}, "notes_on_the_results": {"notes": ["Without the coupling, neither edge is a threefold level that lies clear of the other bands, so no split-off energy is given."]}, "run_times": {"this_property": ["r²SCAN single point, 2 runs (80 atoms): 5 s (16 k-points) and 11 s (54 k-points) on 16 vCPUs (AMD EPYC).", "r²SCAN single point with band energies, 3 runs (80 atoms, 16 k-points): from 13 s (bands at 31 k-points) to 29 s (bands at 38 k-points) on 16 vCPUs, summing to 70 s.", "r²SCAN+SOC single point with band energies (80 atoms, 16 k-points, with a search for the band edges over many further k-points): 23 s on 16 vCPUs (AMD EPYC).", "Together these used 29 vCPU-minutes."]}}